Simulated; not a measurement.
{"formula": "Cs2NpTe3", "space_group": "Cmcm", "property": "a calculation that gave no result", "of": {"calculation": "an absorption spectrum", "settings": {"gap": "HSE06", "wavelength": 589, "thickness": 500}}, "method": {"name": "an absorption spectrum, for the crystal as relaxed in r²SCAN+rVV10", "program": "dft"}, "notes": ["The remaining notes are on the crystal's structure and ground state.", "A partly filled 5f shell has several states in r²SCAN, and a calculation can end in one that is up to 0.1 eV per atom above the lowest, with another gap and another ranking of the magnetic orders.", "The ground state's moments on neptunium are the spins alone, without the orbital moments that spin–orbit coupling brings. The real moments on neptunium, and their order, may be quite different, or they may vanish.", "The ground state's band edges weren't searched for again with spin–orbit coupling, so its gap with that may be too wide. The ground state's two gaps alone don't show whether spin–orbit coupling has inverted the bands.", "r²SCAN+rVV10 can choose the wrong magnetic order, or give one to a crystal that really has none."], "caution": "The crystal's structure or ground state is in some doubt; see the notes after the results.", "structure": {"cell": {"a": 14.541, "b": 10.955, "c": 7.052}, "sites": [["Cs", "8g", 0.1431, 0.1642, 0.25], ["Np", "4c", 0, 0.6009, 0.25], ["Te", "4c", 0, 0.8663, 0.25], ["Te", "8e", 0.3444, 0, 0]], "relaxed_in": "r²SCAN+rVV10", "starting_structure": "a calculated one, made by putting other elements into a structure from the Materials Project or the Crystallography Open Database and relaxing it with the learned potential PET-OMat"}, "ground_state": {"method": "r²SCAN+rVV10", "program": "dft", "energy_above_hull_meV_per_atom": 92, "magnetic_order": "antiferromagnetic"}, "notes_on_the_results": {"notes": ["It was stopped before it finished.", "The remaining notes are on the crystal's structure and ground state.", "The crystal's relaxation moved far from the starting structure.", "The crystal's relaxation began in space group Cmc2_1 with 12 atoms in the primitive cell, and ended within 0.03 Å of the higher symmetry of space group Cmcm.", "Another structure of this formula, one from Alexandria in space group C2/m, lies 53 meV per atom below the crystal.", "In its magnetic order, a distortion strains the crystal by up to 0.6% and shifts atoms by up to 0.04 Å, which is averaged out in the structure that is given.", "In r²SCAN+rVV10, a gap as narrow as this crystal's is often half the real one, or less."]}, "run_times": {"this_calculation": ["r²SCAN+rVV10 single point with independent-particle optics, unfinished (24 atoms, 36 k-points, 230 empty bands, spin-polarised): 5.0 h on 16 vCPUs (Intel Xeon)."]}}